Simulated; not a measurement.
{"formula": "RbAg2SbS4", "space_group": "I-42m", "property": "refractive index and optical absorption", "method": {"name": "r²SCAN+rVV10 by independent particles, moved to HSE06's gap, without excitons, local fields, phonons or spin–orbit coupling", "program": "dft", "known_error": "In our tests on 54 crystals with direct gaps over 1.2 eV, it missed the refractive index measured below the gap by 3% on average, while Abbe numbers were about a quarter too high, and absorption near the edge was often only half the measured."}, "notes": ["Local fields, which are strong in a molecule or a molecular ion, would lower the index most along its bonds, and can halve the birefringence. If p, d or f levels of Sb form a band edge, spin–orbit coupling mixes them, which can brighten a weak or forbidden transition, though not one that parity forbids, and can shrink the spread between polarisations.", "The onsets share the error of HSE06's gap. In our tests on 80 compounds of Cu or Ag, HSE06 missed the measured gap by 0.35 eV on average, and was usually too narrow.", "Coordinates of k are in the reciprocal axes of the conventional cell.", "The remaining notes are on the crystal's structure and ground state.", "r²SCAN+rVV10 puts Cu's and Ag's filled d levels too high, so such a compound's gap is typically 0.6 to 1.1 eV too narrow, and can close."], "caution": "The crystal's structure or ground state is in some doubt; see the notes after the results.", "values": {"refractive_index_at_long_wavelengths": 2.42, "electronic_permittivity": 5.84, "refractive_index_at_589_nm": 2.67, "refractive_index_at_589_nm_by_polarisation": {"across c": 2.75, "along c": 2.5}, "birefringence_at_long_wavelengths": 0.195, "birefringence_at_589_nm": 0.254, "abbe_number": null, "onset_of_direct_absorption_at_1_per_μm_eV": 2.47, "onset_above_band_gap_eV": 1.1, "onset_of_direct_absorption_at_10_per_μm_eV": 2.69, "direct_absorption_at_589_nm_per_μm": 0, "efficiency_of_an_ideal_solar_cell_0.5_μm_thick_by_direct_absorption_percent": 6.2}, "structure": {"cell": {"a": 6.889, "c": 8.542}, "sites": [["Rb", "2a", 0, 0, 0], ["Ag", "4d", 0, 0.5, 0.25], ["Sb", "2b", 0, 0, 0.5], ["S", "8i", 0.1971, 0.1971, 0.3414]], "relaxed_in": "r²SCAN+rVV10", "starting_structure": "a calculated one from the Alexandria database"}, "ground_state": {"method": "r²SCAN+rVV10", "program": "dft", "energy_above_hull_meV_per_atom": 12, "magnetic_order": "none"}, "notes_on_the_results": {"notes": ["Every transition is moved up by 0.74 eV, which makes the least direct gap 2.19 eV, as in HSE06. The band gap in HSE06 is 1.36 eV, and without phonons nothing is absorbed between the two.", "The transition across r²SCAN+rVV10's least direct gap, at the zone-boundary point k = (0, 0, 1), is forbidden or nearly so: its Kane energy 2|p|²/m is under 0.01 eV. The first transition at that point whose mean Kane energy is 1 eV or more lies 1.50 eV higher.", "Some polarisation reaches 1 per μm at 2.43 eV, and at 2.61 eV all of them do, a spread of 0.18 eV. By axis, it is first reached at 2.61 eV across c and 2.43 eV along c.", "Up to 9 eV, the mean ε₂, smoothed by 0.1 eV, has 6 peaks, of which the lowest in energy and the most prominent are 4.4 at 2.8 eV, 5.4 at 3.9 eV, 5.8 at 4.6 eV and 7.7 at 5.7 eV.", "The mean index rises by 0.4167 from 656 to 486 nm, for an Abbe number of 4.0, which doesn't count, since the crystal absorbs at or near those wavelengths.", "Sunlight (AM1.5G) offers 34.3 mA/cm² above the band gap of 1.36 eV, of which a film 500 nm thick on a mirror, with no reflection at its front, absorbs 6.6 by direct transitions. With only the radiative loss of a perfect absorber with that gap, a film's efficiency would be 6.2%. With so indirect a gap a real film also absorbs with a phonon's help, as silicon does, and could be far more efficient.", "The remaining notes are on the crystal's structure and ground state.", "Another structure of this formula, a measured one (COD 1509707) in space group P3_221, lies 5 meV per atom below the crystal."]}, "run_times": {"this_property": ["HSE06 single point with band energies (8 atoms, 5×5×5 k-mesh, bands at 2 k-points): 42 s on 16 vCPUs (Intel Xeon).", "r²SCAN+rVV10 single point with independent-particle optics (8 atoms, 192 k-points, 48-point k-mesh for the optics, 81 bands, k·p interpolation between the k-points): 63 s on 4 vCPUs (Intel Xeon).", "r²SCAN+rVV10 single point with independent-particle optics (8 atoms, 192 k-points, 1 k-point for the optics, 13 empty bands): 40 s on 4 vCPUs (Intel Xeon).", "Together these used 18 vCPU-minutes."]}}